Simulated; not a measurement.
{"material": "Tl on InGaAs₂(110)", "family": "semiconductors under one contact", "design": {"semiconductor": "InGaAs2", "face": "(110)", "contact": "Tl"}, "name": "Tl on InGaAs₂(110)", "semiconductor": "InGaAs2", "semiconductor_face": "(110)", "contact": "Tl", "contact_structure": "hcp", "contact_space_group": "P6_3/mmc", "spin": "none, so any magnetic order is left out", "terminating_element": null, "segregated_element": null, "method": "Periodic cells of alternating semiconductor and contact, each with two interfaces and its own orientation of the contact, which takes the strain. The learned potential PET-MAD chose each cell's endings and arrangement. Our DFT code then relaxed all but the semiconductor's middle in r²SCAN (PAW, 480 eV). That build's own runs of the bulk crystals set its energies and levels against tables of the crystals' lattices, energies of formation and HSE06 band edges. Those tables and the comparison with measurements were made beforehand, with older builds of our DFT code. The potential searched cell 3 twice, on slabs with 6 and with 12 Å of the contact, and the first structure was kept unless the second was over 0.02 J/m² lower by that potential. A barrier joins r²SCAN's Fermi level to the bulk's HSE06 band edges through the electrostatic potential in that middle, with spin–orbit coupling in the valence edge. It and the interface energy are means of the cell's two interfaces. The interface energy is against the bulk semiconductor and the strained contact, whose strain energy is the learned potential's, at the chemical potentials given, which are in the middle of any range that is left free, and against the pure element for any added atoms. That with no reservoir has each cell at the potentials that favour it least, of those that the two crystals allow with the difference between the two mixed elements held as given. A relaxation has settled once its forces are under 0.12 eV/Å and the next step promises under 0.03 eV, or once they are under 0.35 eV/Å and two steps have gained under 0.03 eV.", "check_against_measurements": {"summary": "The calculated electron barriers were compared with 84 published values, for cleanly laid metals and a few silicides on 16 semiconductors, and their difference between two semiconductors under one contact was 0.42 eV off (root mean square), or 0.38 eV without two partly finished cases. Diamond, SiC, GaN and ZnO were then set aside, as their barriers had been 0.6 to 1.2 eV off in separate checks of changing the contact, and on the other eleven it was 0.30 eV off, against 0.58 eV for predicting none, with barriers that were 0.16 eV too low on average, and nearly 0.4 eV on ZnS, ZnTe and CdTe. The difference between two contacts on one III–V crystal was worse than predicting none, and so was that between two nitrides or other such compounds on Si or Ge. On Ge, counting a later comparison, six of the seven contacts that were calculated under 0.35 eV measure 0.49 to 0.60. The ordered alloys, InAs, GaSb, AlSb, AlP, BP, BAs, BeTe, CdSe, the polar faces of CdS, compound contacts on any of these but Si and Ge, hole barriers, interface energies and the effect of changing the face are unchecked.", "properties": {"electron barrier": {"bar": "missed, with an error in a change of 0.42 eV, against a bar of 0.40 and 1.50 for predicting no change, once two partly finished cases are counted", "least_change_taken_as_resolved": "0.45 eV"}}, "failed": {"a barrier's change between two contacts on one III–V crystal": "an error in a change of 0.22 eV, against a bar of 0.40 and 0.17 for predicting no change", "a barrier's change between two nitrides or other such compounds on Si or Ge": "an error in a change of 0.36 eV, against a bar of 0.40 and 0.26 for predicting no change"}}, "notes": ["arsenic's chemical potential is against its layers as r²SCAN relaxed them, which lie much further apart than in grey arsenic", "every interface is clean and at 0 K; the search lets the outer 3 to 4 Å of each crystal mix, which for a reactive metal can take up most or all of the contact, as that may be only 11 Å thick", "the search is short and can miss the lowest arrangement, and the barriers have no image lowering or band bending", "the k-mesh is shifted to leave out the zone's centre, so states at a band's very edge aren't sampled; a negative barrier means that the Fermi level lies in the band, and its size is rough", "VASP supplied the band edges' small steps from the k-mesh to the true extrema, and the spin–orbit shift", "the two mixed elements' chemical potentials differ as the energies of formation of InAs and GaAs do, or as nearly as the contact allows", "InGaAs₂ is an ordered crystal, which stands for the alloy with equal parts"], "caution": "Some of these results are doubtful; see the notes after them.", "electron_barrier_eV": 0.12, "hole_barrier_eV": 0.4, "hse06_band_gap_eV": 0.52, "interface_energy_J_per_m2": 0.45, "interface_energy_with_no_reservoir_J_per_m2": 0.45, "values_are": "means over the cells", "cells_without_a_result": 0, "barrier_standard_error_eV": 0.08, "barrier_standard_error_is": "from the 0.14 eV by which such a contact's cells usually scatter", "chemical_potentials_against_the_elements_eV": {"In": -0.36, "Ga": -0.49, "As": -0.36, "Tl": 0.0}, "cells": [{"contact_face": "(0001)", "contact_strains_percent": [-3.3, -6.0], "area_angstrom2": 98.4, "formula": "As52Ga24In28Tl60", "electron_barrier_eV": 0.09, "hole_barrier_eV": 0.43, "interface_energy_J_per_m2": 0.48, "k_mesh": [4, 2, 1], "largest_force_eV_per_angstrom": 0.038, "relaxation_settled": true, "thickest_mixed_layer_angstrom": 0.0, "contact_atoms": 60, "contact_atoms_over_3.6_angstrom_from_the_semiconductors": 40, "structure_from_the_learned_potential": {"lattice_angstrom": [[0.0, 5.92, 0.0], [-16.617, 0.0, 0.0], [8.167, -3.052, 45.922]], "species": ["Tl", "Tl", "Tl", "Tl", "Tl", "Tl", "Tl", "Tl", "Tl", "Tl", "Tl", "Tl", "Tl", "Tl", "Tl", "Tl", "Tl", "Tl", "Tl", "Tl", "As", "As", "As", "As", "In", "In", "In", "In", "Ga", "Ga", "Ga", "As", "Ga", "As", "As", "As", "As", "As", "As", "As", "In", "In", "In", "In", "Ga", "Ga", "Ga", "Ga", "As", "As", "As", "As", "As", "In", "As", "In", "As", "In", "As", "In", "Ga", "As", "Ga", "As", "Ga", "As", "Ga", "As", "As", "In", "As", "In", "As", "In", "As", "In", "Ga", "As", "Ga", "As", "Ga", "As", "Ga", "As", "As", "In", "As", "In", "As", "In", "As", "In", "Ga", "As", "Ga", "As", "Ga", "As", "Ga", "As", "As", "As", "As", "As", "In", "In", "In", "In", "Ga", "Ga", "Ga", "Ga", "As", "As", "As", "As", "As", "As", "As", "As", "In", "In", "In", "In", "Tl", "Tl", "Tl", "Tl", "Tl", "Tl", "Tl", "Tl", "Tl", "Tl", "Tl", "Tl", "Tl", "Tl", "Tl", "Tl", "Tl", "Tl", "Tl", "Tl", "Tl", "Tl", "Tl", "Tl", "Tl", "Tl", "Tl", "Tl", "Tl", "Tl", "Tl", "Tl", "Tl", "Tl", "Tl", "Tl", "Tl", "Tl", "Tl", "Tl"], "cartesian_positions_angstrom": [[-10.761, 4.019, -20.026], [-14.076, 3.844, -20.044], [-7.438, 4.342, -20.061], [-0.781, 4.073, -20.044], [-4.098, 4.373, -20.036], [-16.272, 1.041, -18.603], [-6.264, 1.397, -18.622], [-2.969, 1.357, -18.545], [-9.581, 1.069, -18.648], [-12.934, 0.828, -18.602], [-15.525, 3.955, -16.868], [-5.55, 4.346, -16.916], [-8.859, 4.015, -16.85], [-2.245, 4.264, -16.897], [-12.179, 3.769, -16.785], [-7.52, 1.006, -15.505], [-0.774, 1.016, -15.477], [-14.106, 0.742, -15.518], [-10.792, 0.729, -15.554], [-4.155, 1.233, -15.362], [0.008, 4.671, -13.579], [-4.145, 4.666, -13.595], [-8.302, 4.661, -13.577], [-12.458, 4.68, -13.565], [-6.224, 3.035, -13.479], [-2.069, 3.041, -13.464], [-14.528, 3.034, -13.512], [-10.386, 3.026, -13.526], [-4.148, 5.875, -11.422], [-16.604, 5.89, -11.416], [-8.305, 5.893, -11.42], [-6.219, 1.345, -11.451], [-12.454, 5.908, -11.409], [-2.072, 1.344, -11.446], [-14.536, 1.362, -11.458], [-10.375, 1.363, -11.463], [-4.15, 4.547, -9.338], [0.005, 4.555, -9.337], [-8.306, 4.559, -9.338], [-12.458, 4.564, -9.336], [-2.073, 2.956, -9.354], [-6.23, 2.957, -9.359], [-14.536, 2.964, -9.359], [-10.383, 2.964, -9.364], [-4.152, 5.919, -7.264], [-16.615, 5.922, -7.262], [-8.305, 5.924, -7.262], [-12.46, 5.927, -7.26], [-2.076, 1.362, -7.274], [-6.226, 1.365, -7.277], [-14.539, 1.366, -7.278], [-10.381, 1.368, -7.282], [-12.462, 4.557, -5.193], [-14.54, 2.96, -5.193], [-8.308, 4.557, -5.193], [-10.385, 2.96, -5.193], [-4.154, 4.557, -5.193], [-6.231, 2.96, -5.193], [-16.617, 4.557, -5.193], [-2.077, 2.96, -5.193], [-12.462, 0.0, -3.116], [-14.54, 1.363, -3.116], [-8.308, 0.0, -3.116], [-10.385, 1.363, -3.116], [-4.154, 0.0, -3.116], [-6.231, 1.363, -3.116], [-16.617, 0.0, -3.116], [-2.077, 1.363, -3.116], [-12.462, 4.557, -1.038], [-14.54, 2.96, -1.038], [-8.308, 4.557, -1.038], [-10.385, 2.96, -1.038], [-4.154, 4.557, -1.038], [-6.231, 2.96, -1.038], [-16.617, 4.557, -1.038], [-2.077, 2.96, -1.038], [-12.462, 0.0, 1.038], [-14.54, 1.363, 1.038], [-8.308, 0.0, 1.038], [-10.385, 1.363, 1.038], [-4.154, 0.0, 1.038], [-6.231, 1.363, 1.038], [-16.617, 0.0, 1.038], [-2.077, 1.363, 1.038], [-12.462, 4.557, 3.116], [-14.54, 2.96, 3.116], [-8.308, 4.557, 3.116], [-10.385, 2.96, 3.116], [-4.154, 4.557, 3.116], [-6.231, 2.96, 3.116], [-16.617, 4.557, 3.116], [-2.077, 2.96, 3.116], [-12.462, 0.0, 5.193], [-14.54, 1.363, 5.193], [-8.308, 0.0, 5.193], [-10.385, 1.363, 5.193], [-4.154, 0.0, 5.193], [-6.231, 1.363, 5.193], [-16.617, 0.0, 5.193], [-2.077, 1.363, 5.193], [-12.466, 4.558, 7.266], [-8.31, 4.553, 7.265], [-0.005, 4.552, 7.265], [-4.155, 4.546, 7.261], [-10.389, 2.958, 7.273], [-14.545, 2.956, 7.274], [-6.234, 2.951, 7.277], [-2.081, 2.948, 7.276], [-12.468, 5.91, 9.338], [-8.318, 5.884, 9.347], [-16.616, 5.89, 9.347], [-4.162, 5.869, 9.348], [-10.384, 1.363, 9.38], [-14.548, 1.364, 9.378], [-2.088, 1.335, 9.366], [-6.235, 1.338, 9.369], [-12.469, 4.694, 11.499], [-8.313, 4.666, 11.509], [-4.17, 4.666, 11.522], [-16.631, 4.669, 11.51], [-10.407, 3.048, 11.417], [-2.09, 3.039, 11.377], [-14.54, 3.046, 11.418], [-6.244, 3.031, 11.386], [-10.785, 0.794, 13.478], [-4.127, 1.245, 13.291], [-14.088, 0.824, 13.503], [-0.739, 1.075, 13.419], [-7.496, 1.002, 13.421], [-12.702, 3.871, 14.701], [-9.353, 3.97, 14.772], [-16.018, 4.115, 14.788], [-6.017, 4.223, 14.825], [-2.714, 4.359, 14.828], [-11.996, 6.84, 16.551], [-8.642, 6.934, 16.542], [-15.341, 7.097, 16.6], [-2.037, 7.313, 16.533], [-5.326, 7.195, 16.484], [-4.158, 4.251, 17.961], [-0.82, 4.316, 17.986], [-7.476, 4.01, 17.969], [-14.109, 4.114, 17.969], [-10.799, 3.918, 17.953], [-3.34, 1.279, 19.618], [-2.142, 4.26, 21.097], [-6.644, 1.029, 19.622], [-5.456, 3.985, 21.085], [-9.979, 0.958, 19.634], [-8.788, 3.873, 21.078], [-13.303, 1.175, 19.644], [-12.105, 4.091, 21.084], [-0.028, 1.357, 19.668], [-15.424, 4.306, 21.087], [-4.56, 0.994, 22.764], [-3.422, 3.967, 24.231], [-7.886, 0.868, 22.762], [-6.752, 3.795, 24.21], [-11.208, 1.115, 22.773], [-10.076, 4.021, 24.231], [-14.533, 1.352, 22.77], [-13.375, 4.302, 24.22], [-1.254, 1.293, 22.784], [-16.7, 4.273, 24.2]]}, "structure_relaxed_in_r2scan": {"lattice_angstrom": [[0.0, 5.92, 0.0], [-16.617, 0.0, 0.0], [9.304, -3.608, 45.89]], "species": ["Tl", "Tl", "Tl", "Tl", "Tl", "Tl", "Tl", "Tl", "Tl", "Tl", "Tl", "Tl", "Tl", "Tl", "Tl", "Tl", "Tl", "Tl", "Tl", "Tl", "As", "As", "As", "As", "In", "In", "In", "In", "Ga", "Ga", "Ga", "As", "Ga", "As", "As", "As", "As", "As", "As", "As", "In", "In", "In", "In", "Ga", "Ga", "Ga", "Ga", "As", "As", "As", "As", "As", "In", "As", "In", "As", "In", "As", "In", "Ga", "As", "Ga", "As", "Ga", "As", "Ga", "As", "As", "In", "As", "In", "As", "In", "As", "In", "Ga", "As", "Ga", "As", "Ga", "As", "Ga", "As", "As", "In", "As", "In", "As", "In", "As", "In", "Ga", "As", "Ga", "As", "Ga", "As", "Ga", "As", "As", "As", "As", "As", "In", "In", "In", "In", "Ga", "Ga", "Ga", "Ga", "As", "As", "As", "As", "As", "As", "As", "As", "In", "In", "In", "In", "Tl", "Tl", "Tl", "Tl", "Tl", "Tl", "Tl", "Tl", "Tl", "Tl", "Tl", "Tl", "Tl", "Tl", "Tl", "Tl", "Tl", "Tl", "Tl", "Tl", "Tl", "Tl", "Tl", "Tl", "Tl", "Tl", "Tl", "Tl", "Tl", "Tl", "Tl", "Tl", "Tl", "Tl", "Tl", "Tl", "Tl", "Tl", "Tl", "Tl"], "cartesian_positions_angstrom": [[-10.943, 4.092, -20.142], [-14.535, 3.478, -20.225], [-7.57, 4.697, -20.037], [-0.961, 4.635, -19.909], [-4.212, 4.795, -20.008], [-16.391, 1.399, -18.443], [-6.412, 1.618, -18.571], [-3.091, 1.641, -18.336], [-9.821, 0.995, -18.795], [-13.274, 0.257, -18.798], [-15.402, 4.158, -16.777], [-5.321, 4.444, -16.852], [-8.729, 3.823, -16.901], [-2.061, 4.44, -16.658], [-12.097, 3.371, -16.956], [-7.356, 0.835, -15.459], [-0.387, 1.167, -15.224], [-13.744, 0.784, -15.553], [-10.552, 0.472, -15.618], [-4.011, 1.263, -15.171], [0.015, 4.644, -13.579], [-4.131, 4.68, -13.572], [-8.267, 4.604, -13.578], [-12.442, 4.622, -13.621], [-6.182, 2.99, -13.473], [-2.072, 3.041, -13.381], [-14.52, 2.964, -13.53], [-10.359, 2.906, -13.673], [-4.151, 5.888, -11.384], [-16.577, 5.877, -11.404], [-8.309, 5.865, -11.431], [-6.226, 1.336, -11.413], [-12.422, 5.854, -11.46], [-2.054, 1.327, -11.38], [-14.5, 1.337, -11.441], [-10.366, 1.353, -11.496], [-4.143, 4.536, -9.317], [0.028, 4.54, -9.323], [-8.305, 4.548, -9.335], [-12.44, 4.55, -9.349], [-2.055, 2.959, -9.327], [-6.23, 2.955, -9.348], [-14.508, 2.946, -9.366], [-10.373, 2.939, -9.397], [-4.152, 5.921, -7.26], [-16.6, 5.92, -7.262], [-8.312, 5.918, -7.267], [-12.448, 5.914, -7.273], [-2.068, 1.351, -7.261], [-6.23, 1.357, -7.269], [-14.525, 1.36, -7.274], [-10.38, 1.368, -7.286], [-12.462, 4.557, -5.193], [-14.54, 2.96, -5.193], [-8.308, 4.557, -5.193], [-10.385, 2.96, -5.193], [-4.154, 4.557, -5.193], [-6.231, 2.96, -5.193], [-16.617, 4.557, -5.193], [-2.077, 2.96, -5.193], [-12.462, 0.0, -3.116], [-14.54, 1.363, -3.116], [-8.308, 0.0, -3.116], [-10.385, 1.363, -3.116], [-4.154, 0.0, -3.116], [-6.231, 1.363, -3.116], [-16.617, 0.0, -3.116], [-2.077, 1.363, -3.116], [-12.462, 4.557, -1.038], [-14.54, 2.96, -1.038], [-8.308, 4.557, -1.038], [-10.385, 2.96, -1.038], [-4.154, 4.557, -1.038], [-6.231, 2.96, -1.038], [-16.617, 4.557, -1.038], [-2.077, 2.96, -1.038], [-12.462, 0.0, 1.038], [-14.54, 1.363, 1.038], [-8.308, 0.0, 1.038], [-10.385, 1.363, 1.038], [-4.154, 0.0, 1.038], [-6.231, 1.363, 1.038], [-16.617, 0.0, 1.038], [-2.077, 1.363, 1.038], [-12.462, 4.557, 3.116], [-14.54, 2.96, 3.116], [-8.308, 4.557, 3.116], [-10.385, 2.96, 3.116], [-4.154, 4.557, 3.116], [-6.231, 2.96, 3.116], [-16.617, 4.557, 3.116], [-2.077, 2.96, 3.116], [-12.462, 0.0, 5.193], [-14.54, 1.363, 5.193], [-8.308, 0.0, 5.193], [-10.385, 1.363, 5.193], [-4.154, 0.0, 5.193], [-6.231, 1.363, 5.193], [-16.617, 0.0, 5.193], [-2.077, 1.363, 5.193], [-12.485, 4.548, 7.259], [-8.335, 4.547, 7.263], [-0.011, 4.547, 7.252], [-4.175, 4.544, 7.257], [-10.412, 2.947, 7.286], [-14.555, 2.94, 7.299], [-6.259, 2.958, 7.27], [-2.09, 2.959, 7.275], [-12.509, 5.862, 9.357], [-8.359, 5.873, 9.357], [-16.627, 5.867, 9.343], [-4.173, 5.889, 9.334], [-10.431, 1.34, 9.364], [-14.57, 1.354, 9.397], [-2.097, 1.339, 9.342], [-6.271, 1.332, 9.332], [-12.51, 4.618, 11.508], [-8.352, 4.65, 11.548], [-4.198, 4.69, 11.53], [-16.67, 4.63, 11.494], [-10.429, 2.959, 11.462], [-2.138, 3.018, 11.381], [-14.596, 2.909, 11.568], [-6.259, 3.049, 11.335], [-11.249, 0.716, 13.421], [-4.384, 1.279, 13.17], [-14.506, 0.465, 13.529], [-1.081, 0.856, 13.418], [-7.963, 1.169, 13.244], [-13.017, 3.366, 14.709], [-9.704, 4.057, 14.764], [-16.42, 3.874, 14.782], [-6.426, 4.303, 14.698], [-3.172, 4.416, 14.832], [-12.06, 6.213, 16.587], [-8.791, 7.096, 16.454], [-15.474, 6.986, 16.675], [-2.175, 7.455, 16.589], [-5.483, 7.366, 16.417], [-4.363, 4.598, 18.054], [-1.032, 4.499, 18.054], [-7.636, 4.302, 17.936], [-14.365, 4.081, 17.939], [-10.898, 3.388, 18.0], [-3.312, 1.677, 19.722], [-2.006, 4.701, 21.211], [-6.576, 1.404, 19.634], [-5.352, 4.329, 21.175], [-9.853, 0.598, 19.61], [-8.731, 3.636, 21.066], [-13.194, 1.444, 19.555], [-12.002, 4.428, 21.028], [-0.006, 1.711, 19.719], [-15.275, 4.782, 21.046], [-4.13, 1.167, 22.843], [-2.934, 3.91, 24.244], [-7.603, 0.484, 22.641], [-6.416, 3.175, 24.053], [-10.736, 1.45, 22.718], [-9.461, 4.204, 24.372], [-14.016, 1.589, 22.745], [-12.665, 4.365, 24.22], [-0.766, 1.707, 22.885], [-15.958, 4.355, 24.195]]}}, {"contact_face": "(10-10)", "contact_strains_percent": [6.3, -6.0], "area_angstrom2": 98.4, "formula": "As52Ga24In28Tl45", "electron_barrier_eV": 0.13, "hole_barrier_eV": 0.39, "interface_energy_J_per_m2": 0.49, "k_mesh": [4, 2, 1], "largest_force_eV_per_angstrom": 0.053, "relaxation_settled": true, "thickest_mixed_layer_angstrom": 0.0, "contact_atoms": 45, "contact_atoms_over_3.6_angstrom_from_the_semiconductors": 26, "structure_from_the_learned_potential": {"lattice_angstrom": [[0.0, 5.92, 0.0], [-16.617, 0.0, 0.0], [1.75, -0.012, 41.207]], "species": ["Tl", "Tl", "Tl", "Tl", "Tl", "Tl", "Tl", "Tl", "Tl", "Tl", "Tl", "Tl", "Tl", "Tl", "Tl", "As", "As", "As", "As", "In", "In", "In", "In", "Ga", "Ga", "Ga", "Ga", "As", "As", "As", "As", "As", "As", "As", "As", "In", "In", "In", "In", "Ga", "Ga", "Ga", "Ga", "As", "As", "As", "As", "As", "In", "As", "In", "As", "In", "As", "In", "Ga", "As", "Ga", "As", "Ga", "As", "Ga", "As", "As", "In", "As", "In", "As", "In", "As", "In", "Ga", "As", "Ga", "As", "Ga", "As", "Ga", "As", "As", "In", "As", "In", "As", "In", "As", "In", "Ga", "As", "Ga", "As", "Ga", "As", "Ga", "As", "As", "As", "As", "As", "In", "In", "In", "In", "Ga", "Ga", "Ga", "Ga", "As", "As", "As", "As", "As", "As", "As", "As", "In", "In", "In", "In", "Tl", "Tl", "Tl", "Tl", "Tl", "Tl", "Tl", "Tl", "Tl", "Tl", "Tl", "Tl", "Tl", "Tl", "Tl", "Tl", "Tl", "Tl", "Tl", "Tl", "Tl", "Tl", "Tl", "Tl", "Tl", "Tl", "Tl", "Tl", "Tl", "Tl"], "cartesian_positions_angstrom": [[-9.389, 0.741, -18.572], [-12.737, 0.777, -18.579], [-6.068, 1.216, -18.616], [0.545, 1.257, -18.556], [-2.785, 1.464, -18.527], [-1.98, 4.368, -16.946], [-5.281, 4.206, -16.931], [-15.272, 4.087, -16.912], [-8.594, 3.766, -16.8], [-11.931, 3.704, -16.832], [-10.595, 0.607, -15.485], [-13.918, 0.816, -15.524], [-0.581, 1.129, -15.433], [-7.282, 0.817, -15.533], [-3.978, 1.194, -15.35], [-12.457, 4.683, -13.571], [-16.607, 4.682, -13.594], [-4.155, 4.658, -13.591], [-8.311, 4.65, -13.554], [-2.066, 3.056, -13.442], [-14.532, 3.041, -13.506], [-10.396, 3.012, -13.547], [-6.232, 3.005, -13.526], [-8.304, 5.901, -11.407], [-12.452, 5.905, -11.411], [0.014, 5.888, -11.422], [-4.156, 5.877, -11.422], [-10.378, 1.365, -11.465], [-14.534, 1.362, -11.46], [-2.072, 1.34, -11.442], [-6.222, 1.351, -11.46], [-12.458, 4.562, -9.336], [-8.305, 4.556, -9.334], [-16.613, 4.556, -9.338], [-4.154, 4.551, -9.336], [-14.536, 2.963, -9.363], [-10.383, 2.962, -9.364], [-6.231, 2.955, -9.363], [-2.075, 2.958, -9.356], [-8.306, 5.923, -7.26], [-12.458, 5.924, -7.26], [-4.154, 5.922, -7.263], [-16.614, 5.922, -7.262], [-10.381, 1.367, -7.279], [-14.536, 1.367, -7.282], [-6.229, 1.365, -7.275], [-2.075, 1.364, -7.276], [-12.462, 4.557, -5.193], [-14.54, 2.96, -5.193], [-8.308, 4.557, -5.193], [-10.385, 2.96, -5.193], [-4.154, 4.557, -5.193], [-6.231, 2.96, -5.193], [-16.617, 4.557, -5.193], [-2.077, 2.96, -5.193], [-12.462, 0.0, -3.116], [-14.54, 1.363, -3.116], [-8.308, 0.0, -3.116], [-10.385, 1.363, -3.116], [-4.154, 0.0, -3.116], [-6.231, 1.363, -3.116], [-16.617, 0.0, -3.116], [-2.077, 1.363, -3.116], [-12.462, 4.557, -1.038], [-14.54, 2.96, -1.038], [-8.308, 4.557, -1.038], [-10.385, 2.96, -1.038], [-4.154, 4.557, -1.038], [-6.231, 2.96, -1.038], [-16.617, 4.557, -1.038], [-2.077, 2.96, -1.038], [-12.462, 0.0, 1.038], [-14.54, 1.363, 1.038], [-8.308, 0.0, 1.038], [-10.385, 1.363, 1.038], [-4.154, 0.0, 1.038], [-6.231, 1.363, 1.038], [-16.617, 0.0, 1.038], [-2.077, 1.363, 1.038], [-12.462, 4.557, 3.116], [-14.54, 2.96, 3.116], [-8.308, 4.557, 3.116], [-10.385, 2.96, 3.116], [-4.154, 4.557, 3.116], [-6.231, 2.96, 3.116], [-16.617, 4.557, 3.116], [-2.077, 2.96, 3.116], [-12.462, 0.0, 5.193], [-14.54, 1.363, 5.193], [-8.308, 0.0, 5.193], [-10.385, 1.363, 5.193], [-4.154, 0.0, 5.193], [-6.231, 1.363, 5.193], [-16.617, 0.0, 5.193], [-2.077, 1.363, 5.193], [-4.155, 4.55, 7.266], [-0.001, 4.55, 7.266], [-12.468, 4.553, 7.265], [-8.308, 4.555, 7.267], [-10.388, 2.958, 7.274], [-14.544, 2.948, 7.282], [-2.078, 2.95, 7.276], [-6.232, 2.953, 7.274], [-16.605, 5.879, 9.351], [-4.163, 5.884, 9.349], [-12.467, 5.9, 9.338], [-8.32, 5.899, 9.343], [-10.39, 1.364, 9.375], [-2.077, 1.332, 9.363], [-14.543, 1.353, 9.386], [-6.234, 1.35, 9.371], [-4.164, 4.685, 11.526], [-16.615, 4.656, 11.516], [-12.465, 4.663, 11.491], [-8.315, 4.688, 11.508], [-2.092, 3.056, 11.351], [-6.243, 3.054, 11.382], [-14.537, 3.002, 11.454], [-10.382, 3.03, 11.432], [-10.467, 6.6, 13.416], [-13.789, 0.743, 13.481], [-7.178, 0.974, 13.462], [-3.87, 1.258, 13.319], [-0.436, 1.164, 13.329], [-12.396, 3.669, 14.695], [-9.046, 3.89, 14.774], [-15.703, 4.111, 14.812], [-5.698, 4.28, 14.812], [-2.382, 4.452, 14.854], [-11.703, 6.573, 16.496], [-8.351, 6.885, 16.525], [-15.05, 7.03, 16.549], [-5.025, 7.334, 16.476], [-1.716, 7.431, 16.476], [-7.26, 4.01, 18.019], [-10.574, 3.633, 17.989], [-13.884, 3.954, 17.997], [-0.59, 4.427, 18.018], [-3.937, 4.428, 17.987], [-6.324, 7.01, 19.566], [-9.658, 6.596, 19.577], [-12.997, 6.855, 19.566], [0.292, 7.349, 19.606], [-3.009, 7.412, 19.539], [-8.711, 3.658, 21.146], [-12.031, 3.827, 21.11], [-15.345, 4.305, 21.127], [-2.068, 4.445, 21.109], [-5.398, 4.095, 21.111]]}, "structure_relaxed_in_r2scan": {"lattice_angstrom": [[0.0, 5.92, 0.0], [-16.617, 0.0, 0.0], [2.502, -0.31, 41.261]], "species": ["Tl", "Tl", "Tl", "Tl", "Tl", "Tl", "Tl", "Tl", "Tl", "Tl", "Tl", "Tl", "Tl", "Tl", "Tl", "As", "As", "As", "As", "In", "In", "In", "In", "Ga", "Ga", "Ga", "Ga", "As", "As", "As", "As", "As", "As", "As", "As", "In", "In", "In", "In", "Ga", "Ga", "Ga", "Ga", "As", "As", "As", "As", "As", "In", "As", "In", "As", "In", "As", "In", "Ga", "As", "Ga", "As", "Ga", "As", "Ga", "As", "As", "In", "As", "In", "As", "In", "As", "In", "Ga", "As", "Ga", "As", "Ga", "As", "Ga", "As", "As", "In", "As", "In", "As", "In", "As", "In", "Ga", "As", "Ga", "As", "Ga", "As", "Ga", "As", "As", "As", "As", "As", "In", "In", "In", "In", "Ga", "Ga", "Ga", "Ga", "As", "As", "As", "As", "As", "As", "As", "As", "In", "In", "In", "In", "Tl", "Tl", "Tl", "Tl", "Tl", "Tl", "Tl", "Tl", "Tl", "Tl", "Tl", "Tl", "Tl", "Tl", "Tl", "Tl", "Tl", "Tl", "Tl", "Tl", "Tl", "Tl", "Tl", "Tl", "Tl", "Tl", "Tl", "Tl", "Tl", "Tl"], "cartesian_positions_angstrom": [[-9.691, 0.538, -18.71], [-12.964, 1.316, -18.579], [-6.223, 1.471, -18.689], [0.376, 1.411, -18.527], [-2.954, 1.626, -18.426], [-1.818, 4.452, -16.831], [-5.147, 4.222, -16.895], [-15.159, 4.18, -16.816], [-8.501, 3.56, -16.875], [-11.81, 3.955, -16.794], [-10.316, 0.769, -15.575], [-13.545, 0.842, -15.457], [-0.248, 1.219, -15.271], [-7.095, 0.632, -15.608], [-3.883, 1.136, -15.237], [-12.498, 4.637, -13.572], [-16.62, 4.674, -13.594], [-4.165, 4.623, -13.581], [-8.296, 4.632, -13.587], [-2.067, 3.04, -13.412], [-14.564, 2.988, -13.471], [-10.394, 3.001, -13.539], [-6.242, 2.928, -13.586], [-8.303, 5.865, -11.43], [-12.46, 5.876, -11.417], [0.002, 5.871, -11.405], [-4.18, 5.868, -11.413], [-10.381, 1.346, -11.462], [-14.544, 1.339, -11.41], [-2.085, 1.322, -11.408], [-6.24, 1.346, -11.448], [-12.455, 4.546, -9.33], [-8.311, 4.546, -9.334], [-16.618, 4.538, -9.322], [-4.16, 4.539, -9.326], [-14.533, 2.955, -9.345], [-10.381, 2.943, -9.373], [-6.238, 2.946, -9.368], [-2.081, 2.948, -9.346], [-8.31, 5.917, -7.267], [-12.458, 5.918, -7.264], [-4.161, 5.918, -7.264], [-16.617, 5.918, -7.263], [-10.385, 1.362, -7.275], [-14.538, 1.356, -7.267], [-6.234, 1.361, -7.274], [-2.08, 1.354, -7.266], [-12.462, 4.557, -5.193], [-14.54, 2.96, -5.193], [-8.308, 4.557, -5.193], [-10.385, 2.96, -5.193], [-4.154, 4.557, -5.193], [-6.231, 2.96, -5.193], [-16.617, 4.557, -5.193], [-2.077, 2.96, -5.193], [-12.462, 0.0, -3.116], [-14.54, 1.363, -3.116], [-8.308, 0.0, -3.116], [-10.385, 1.363, -3.116], [-4.154, 0.0, -3.116], [-6.231, 1.363, -3.116], [-16.617, 0.0, -3.116], [-2.077, 1.363, -3.116], [-12.462, 4.557, -1.038], [-14.54, 2.96, -1.038], [-8.308, 4.557, -1.038], [-10.385, 2.96, -1.038], [-4.154, 4.557, -1.038], [-6.231, 2.96, -1.038], [-16.617, 4.557, -1.038], [-2.077, 2.96, -1.038], [-12.462, 0.0, 1.038], [-14.54, 1.363, 1.038], [-8.308, 0.0, 1.038], [-10.385, 1.363, 1.038], [-4.154, 0.0, 1.038], [-6.231, 1.363, 1.038], [-16.617, 0.0, 1.038], [-2.077, 1.363, 1.038], [-12.462, 4.557, 3.116], [-14.54, 2.96, 3.116], [-8.308, 4.557, 3.116], [-10.385, 2.96, 3.116], [-4.154, 4.557, 3.116], [-6.231, 2.96, 3.116], [-16.617, 4.557, 3.116], [-2.077, 2.96, 3.116], [-12.462, 0.0, 5.193], [-14.54, 1.363, 5.193], [-8.308, 0.0, 5.193], [-10.385, 1.363, 5.193], [-4.154, 0.0, 5.193], [-6.231, 1.363, 5.193], [-16.617, 0.0, 5.193], [-2.077, 1.363, 5.193], [-4.156, 4.546, 7.257], [0.005, 4.549, 7.259], [-12.463, 4.548, 7.252], [-8.316, 4.554, 7.262], [-10.389, 2.948, 7.288], [-14.538, 2.947, 7.291], [-2.073, 2.96, 7.271], [-6.242, 2.961, 7.271], [-16.593, 5.877, 9.348], [-4.165, 5.899, 9.328], [-12.476, 5.871, 9.342], [-8.325, 5.881, 9.354], [-10.398, 1.352, 9.375], [-2.074, 1.338, 9.337], [-14.537, 1.359, 9.382], [-6.244, 1.353, 9.342], [-4.182, 4.714, 11.529], [-16.625, 4.63, 11.517], [-12.481, 4.636, 11.485], [-8.3, 4.651, 11.526], [-2.123, 3.075, 11.325], [-6.224, 3.026, 11.389], [-14.541, 2.919, 11.545], [-10.39, 2.997, 11.458], [-10.85, 6.634, 13.412], [-14.07, 0.501, 13.496], [-7.607, 1.016, 13.357], [-4.131, 1.318, 13.148], [-0.621, 1.059, 13.264], [-12.655, 3.395, 14.707], [-9.344, 4.028, 14.741], [-15.962, 4.02, 14.78], [-5.991, 4.244, 14.737], [-2.712, 4.474, 14.742], [-11.742, 6.268, 16.495], [-8.434, 7.216, 16.508], [-15.083, 7.16, 16.61], [-5.065, 7.318, 16.427], [-1.766, 7.59, 16.43], [-7.245, 4.298, 18.041], [-10.627, 3.46, 18.041], [-13.949, 4.114, 18.025], [-0.606, 4.579, 18.006], [-3.975, 4.528, 18.04], [-6.078, 7.276, 19.621], [-9.477, 6.372, 19.548], [-12.794, 7.152, 19.529], [0.493, 7.419, 19.681], [-2.735, 7.451, 19.528], [-8.329, 3.363, 21.075], [-11.623, 4.083, 21.165], [-14.874, 4.277, 21.184], [-1.581, 4.374, 21.156], [-4.916, 4.142, 21.191]]}}, {"contact_face": "(10-11)", "contact_strains_percent": [-6.0, -6.9], "area_angstrom2": 98.4, "formula": "As52Ga24In28Tl50", "electron_barrier_eV": 0.13, "hole_barrier_eV": 0.39, "interface_energy_J_per_m2": 0.39, "k_mesh": [4, 4, 1], "largest_force_eV_per_angstrom": 0.041, "relaxation_settled": true, "thickest_mixed_layer_angstrom": 0.0, "contact_atoms": 50, "contact_atoms_over_3.6_angstrom_from_the_semiconductors": 32, "structure_from_the_learned_potential": {"lattice_angstrom": [[8.308, 5.92, 0.0], [-8.308, 5.92, 0.0], [0.486, -7.503, 42.621]], "species": ["Tl", "Tl", "Tl", "Tl", "Tl", "Tl", "Tl", "Tl", "Tl", "Tl", "Tl", "Tl", "Tl", "Tl", "Tl", "As", "As", "As", "As", "In", "In", "In", "In", "Ga", "Ga", "Ga", "Ga", "As", "As", "As", "As", "As", "As", "As", "As", "In", "In", "In", "In", "Ga", "Ga", "Ga", "Ga", "As", "As", "As", "As", "As", "In", "As", "In", "As", "In", "As", "In", "Ga", "As", "Ga", "As", "Ga", "As", "Ga", "As", "As", "In", "As", "In", "As", "In", "As", "In", "Ga", "As", "Ga", "As", "Ga", "As", "Ga", "As", "As", "In", "As", "In", "As", "In", "As", "In", "Ga", "As", "Ga", "As", "Ga", "As", "Ga", "As", "As", "As", "As", "As", "In", "In", "In", "In", "Ga", "Ga", "Ga", "Ga", "As", "As", "As", "As", "As", "As", "As", "As", "In", "In", "In", "In", "Tl", "Tl", "Tl", "Tl", "Tl", "Tl", "Tl", "Tl", "Tl", "Tl", "Tl", "Tl", "Tl", "Tl", "Tl", "Tl", "Tl", "Tl", "Tl", "Tl", "Tl", "Tl", "Tl", "Tl", "Tl", "Tl", "Tl", "Tl", "Tl", "Tl", "Tl", "Tl", "Tl", "Tl", "Tl"], "cartesian_positions_angstrom": [[-0.482, 6.667, -18.577], [-7.185, 6.603, -18.561], [-3.825, 6.703, -18.563], [2.88, 6.605, -18.542], [6.152, 6.611, -18.426], [-2.164, 3.898, -17.002], [2.793, 9.776, -17.01], [1.187, 3.836, -17.002], [-0.515, 9.747, -16.811], [4.488, 3.848, -16.768], [-2.147, 6.726, -15.476], [-5.421, 6.775, -15.554], [1.126, 6.794, -15.568], [-0.394, 1.078, -15.391], [4.428, 7.037, -15.36], [-4.142, 4.701, -13.594], [-0.002, 4.693, -13.593], [0.026, 10.564, -13.567], [4.147, 4.643, -13.56], [-2.075, 3.047, -13.508], [2.12, 8.938, -13.538], [2.049, 3.028, -13.518], [-2.067, 8.984, -13.427], [-4.158, 5.89, -11.418], [0.022, 5.89, -11.42], [0.009, 11.815, -11.416], [4.16, 5.9, -11.412], [6.24, 7.282, -11.462], [2.091, 7.284, -11.467], [-2.068, 7.258, -11.437], [-6.23, 7.281, -11.462], [-4.15, 4.557, -9.337], [0.006, 4.558, -9.338], [0.003, 10.477, -9.337], [4.158, 4.557, -9.336], [-2.074, 8.88, -9.356], [-2.073, 2.963, -9.363], [2.081, 8.88, -9.368], [2.079, 2.959, -9.364], [0.004, 5.923, -7.262], [-4.152, 5.923, -7.262], [0.003, 11.845, -7.262], [4.156, 5.925, -7.261], [6.235, 7.287, -7.28], [-2.074, 7.284, -7.277], [2.079, 7.288, -7.283], [-6.227, 7.286, -7.28], [-4.154, 4.557, -5.193], [2.077, 8.88, -5.193], [0.0, 10.478, -5.193], [-2.077, 8.88, -5.193], [0.0, 4.557, -5.193], [-2.077, 2.96, -5.193], [4.154, 4.557, -5.193], [2.077, 2.96, -5.193], [-4.154, 5.92, -3.116], [2.077, 7.283, -3.116], [-8.308, 5.92, -3.116], [-2.077, 7.283, -3.116], [0.0, 5.92, -3.116], [6.231, 7.283, -3.116], [4.154, 5.92, -3.116], [-6.231, 7.283, -3.116], [-4.154, 4.557, -1.038], [2.077, 8.88, -1.038], [0.0, 10.478, -1.038], [-2.077, 8.88, -1.038], [0.0, 4.557, -1.038], [-2.077, 2.96, -1.038], [4.154, 4.557, -1.038], [2.077, 2.96, -1.038], [-4.154, 5.92, 1.038], [2.077, 7.283, 1.038], [-8.308, 5.92, 1.038], [-2.077, 7.283, 1.038], [0.0, 5.92, 1.038], [6.231, 7.283, 1.038], [4.154, 5.92, 1.038], [-6.231, 7.283, 1.038], [-4.154, 4.557, 3.116], [2.077, 8.88, 3.116], [0.0, 10.478, 3.116], [-2.077, 8.88, 3.116], [0.0, 4.557, 3.116], [-2.077, 2.96, 3.116], [4.154, 4.557, 3.116], [2.077, 2.96, 3.116], [-4.154, 5.92, 5.193], [2.077, 7.283, 5.193], [-8.308, 5.92, 5.193], [-2.077, 7.283, 5.193], [0.0, 5.92, 5.193], [6.231, 7.283, 5.193], [4.154, 5.92, 5.193], [-6.231, 7.283, 5.193], [-0.004, 10.474, 7.263], [4.151, 4.552, 7.262], [-0.003, 4.549, 7.265], [-4.16, 4.552, 7.265], [-2.081, 8.875, 7.273], [-2.083, 2.955, 7.274], [2.07, 8.873, 7.274], [2.074, 2.954, 7.275], [-0.006, 11.815, 9.342], [4.15, 5.892, 9.344], [-0.004, 5.884, 9.354], [-4.163, 5.891, 9.347], [-2.081, 7.263, 9.365], [6.224, 7.276, 9.371], [-6.236, 7.276, 9.374], [2.071, 7.266, 9.369], [-0.009, 10.583, 11.492], [4.146, 4.668, 11.502], [-4.164, 4.672, 11.51], [-0.011, 4.699, 11.54], [-2.094, 8.981, 11.356], [2.076, 8.98, 11.366], [-2.07, 3.045, 11.404], [2.045, 3.043, 11.409], [-0.038, 1.145, 13.282], [-1.696, 6.888, 13.532], [4.909, 6.93, 13.413], [1.623, 6.957, 13.586], [-4.99, 6.936, 13.438], [-0.031, 4.258, 14.807], [-3.373, 4.202, 14.805], [3.301, 4.238, 14.813], [-1.676, 10.108, 14.78], [1.604, 10.179, 14.832], [-0.026, 7.376, 16.529], [-3.368, 7.336, 16.516], [3.325, 7.365, 16.545], [6.642, 7.231, 16.472], [-6.69, 7.301, 16.505], [-1.68, 4.468, 17.965], [-4.994, 4.529, 17.98], [1.634, 4.506, 17.981], [4.958, 4.507, 17.957], [-0.014, 10.419, 17.974], [-0.022, 1.674, 19.552], [4.979, 7.608, 19.556], [-5.01, 7.612, 19.559], [-1.682, 7.6, 19.55], [1.649, 7.6, 19.563], [-0.025, 4.784, 21.029], [-3.321, 4.798, 21.041], [3.308, 4.778, 21.013], [6.634, 4.788, 20.999], [-6.646, 4.769, 21.017], [1.627, 1.938, 22.59], [-1.675, 1.99, 22.613], [4.966, 1.982, 22.606], [-0.016, 7.878, 22.596], [-4.979, 1.95, 22.59]]}, "structure_relaxed_in_r2scan": {"lattice_angstrom": [[8.308, 5.92, 0.0], [-8.308, 5.92, 0.0], [0.464, -7.138, 42.56]], "species": ["Tl", "Tl", "Tl", "Tl", "Tl", "Tl", "Tl", "Tl", "Tl", "Tl", "Tl", "Tl", "Tl", "Tl", "Tl", "As", "As", "As", "As", "In", "In", "In", "In", "Ga", "Ga", "Ga", "Ga", "As", "As", "As", "As", "As", "As", "As", "As", "In", "In", "In", "In", "Ga", "Ga", "Ga", "Ga", "As", "As", "As", "As", "As", "In", "As", "In", "As", "In", "As", "In", "Ga", "As", "Ga", "As", "Ga", "As", "Ga", "As", "As", "In", "As", "In", "As", "In", "As", "In", "Ga", "As", "Ga", "As", "Ga", "As", "Ga", "As", "As", "In", "As", "In", "As", "In", "As", "In", "Ga", "As", "Ga", "As", "Ga", "As", "Ga", "As", "As", "As", "As", "As", "In", "In", "In", "In", "Ga", "Ga", "Ga", "Ga", "As", "As", "As", "As", "As", "As", "As", "As", "In", "In", "In", "In", "Tl", "Tl", "Tl", "Tl", "Tl", "Tl", "Tl", "Tl", "Tl", "Tl", "Tl", "Tl", "Tl", "Tl", "Tl", "Tl", "Tl", "Tl", "Tl", "Tl", "Tl", "Tl", "Tl", "Tl", "Tl", "Tl", "Tl", "Tl", "Tl", "Tl", "Tl", "Tl", "Tl", "Tl", "Tl"], "cartesian_positions_angstrom": [[-0.502, 6.543, -18.589], [-7.216, 6.486, -18.513], [-3.831, 6.578, -18.555], [2.912, 6.54, -18.509], [6.162, 6.504, -18.376], [-2.118, 3.794, -17.03], [2.857, 9.771, -16.943], [1.191, 3.838, -16.978], [-0.482, 9.747, -16.718], [4.5, 3.846, -16.678], [-2.158, 6.662, -15.511], [-5.42, 6.838, -15.58], [1.119, 6.84, -15.592], [-0.358, 1.123, -15.319], [4.411, 7.06, -15.294], [-4.142, 4.724, -13.619], [-0.015, 4.72, -13.617], [0.015, 10.575, -13.551], [4.145, 4.657, -13.535], [-2.08, 3.042, -13.492], [2.12, 8.943, -13.546], [2.037, 3.044, -13.52], [-2.073, 8.966, -13.487], [-4.159, 5.903, -11.436], [0.011, 5.905, -11.436], [-0.001, 11.829, -11.411], [4.155, 5.918, -11.4], [6.233, 7.298, -11.43], [2.08, 7.3, -11.457], [-2.075, 7.276, -11.448], [-6.234, 7.294, -11.456], [-4.157, 4.57, -9.343], [0.006, 4.572, -9.343], [-0.0, 10.485, -9.332], [4.157, 4.564, -9.329], [-2.075, 8.885, -9.369], [-2.075, 2.979, -9.354], [2.077, 8.889, -9.368], [2.078, 2.968, -9.368], [0.004, 5.926, -7.267], [-4.154, 5.926, -7.267], [0.0, 11.847, -7.262], [4.156, 5.928, -7.261], [6.232, 7.291, -7.274], [-2.076, 7.288, -7.279], [2.08, 7.291, -7.278], [-6.231, 7.29, -7.279], [-4.154, 4.557, -5.193], [2.077, 8.88, -5.193], [0.0, 10.478, -5.193], [-2.077, 8.88, -5.193], [0.0, 4.557, -5.193], [-2.077, 2.96, -5.193], [4.154, 4.557, -5.193], [2.077, 2.96, -5.193], [-4.154, 5.92, -3.116], [2.077, 7.283, -3.116], [-8.308, 5.92, -3.116], [-2.077, 7.283, -3.116], [0.0, 5.92, -3.116], [6.231, 7.283, -3.116], [4.154, 5.92, -3.116], [-6.231, 7.283, -3.116], [-4.154, 4.557, -1.038], [2.077, 8.88, -1.038], [0.0, 10.478, -1.038], [-2.077, 8.88, -1.038], [0.0, 4.557, -1.038], [-2.077, 2.96, -1.038], [4.154, 4.557, -1.038], [2.077, 2.96, -1.038], [-4.154, 5.92, 1.038], [2.077, 7.283, 1.038], [-8.308, 5.92, 1.038], [-2.077, 7.283, 1.038], [0.0, 5.92, 1.038], [6.231, 7.283, 1.038], [4.154, 5.92, 1.038], [-6.231, 7.283, 1.038], [-4.154, 4.557, 3.116], [2.077, 8.88, 3.116], [0.0, 10.478, 3.116], [-2.077, 8.88, 3.116], [0.0, 4.557, 3.116], [-2.077, 2.96, 3.116], [4.154, 4.557, 3.116], [2.077, 2.96, 3.116], [-4.154, 5.92, 5.193], [2.077, 7.283, 5.193], [-8.308, 5.92, 5.193], [-2.077, 7.283, 5.193], [0.0, 5.92, 5.193], [6.231, 7.283, 5.193], [4.154, 5.92, 5.193], [-6.231, 7.283, 5.193], [0.002, 10.46, 7.248], [4.156, 4.547, 7.256], [0.001, 4.549, 7.262], [-4.154, 4.548, 7.259], [-2.077, 8.863, 7.292], [-2.078, 2.95, 7.281], [2.08, 8.863, 7.292], [2.08, 2.95, 7.282], [0.01, 11.788, 9.333], [4.144, 5.861, 9.354], [0.001, 5.882, 9.351], [-4.142, 5.868, 9.355], [-2.074, 7.261, 9.379], [6.23, 7.243, 9.348], [-6.222, 7.254, 9.354], [2.079, 7.259, 9.379], [0.014, 10.535, 11.468], [4.144, 4.635, 11.516], [-4.137, 4.65, 11.524], [0.007, 4.671, 11.53], [-2.087, 8.925, 11.445], [2.113, 8.918, 11.448], [-2.051, 3.018, 11.371], [2.052, 2.995, 11.413], [-0.039, 1.075, 13.157], [-1.706, 6.688, 13.493], [4.811, 6.938, 13.326], [1.547, 6.766, 13.536], [-4.934, 6.91, 13.405], [-0.037, 4.043, 14.854], [-3.369, 4.173, 14.929], [3.29, 4.214, 14.931], [-1.686, 10.043, 14.707], [1.624, 10.112, 14.791], [-0.031, 7.314, 16.487], [-3.315, 7.372, 16.546], [3.279, 7.346, 16.521], [6.621, 7.161, 16.383], [-6.628, 7.219, 16.448], [-1.647, 4.513, 18.017], [-4.94, 4.546, 18.008], [1.615, 4.489, 18.014], [4.938, 4.576, 18.005], [0.01, 10.407, 17.934], [-0.016, 1.7, 19.495], [4.986, 7.713, 19.537], [-5.002, 7.639, 19.542], [-1.665, 7.642, 19.569], [1.662, 7.581, 19.547], [-0.061, 4.843, 21.027], [-3.346, 4.91, 21.059], [3.27, 4.86, 21.004], [6.636, 4.902, 20.898], [-6.646, 4.803, 20.962], [1.622, 2.058, 22.592], [-1.669, 2.134, 22.586], [4.951, 2.183, 22.574], [-0.027, 8.026, 22.536], [-4.988, 2.104, 22.594]]}}], "notes_on_the_results": {"notes": ["at electron barriers under 0.17 eV the Fermi level is inside r²SCAN's own conduction band, whose electrons may hold the barrier up", "in cells 1, 2 and 3 the thin contact has sheared, changed its structure or lost its order, as most atoms in its middle have left its crystal's sites, and the interface energy includes what that gained", "the calculated gap is 0.2 to 0.4 eV narrower than the measured one"]}, "run_times": ["structure search with the learned potential PET-MAD, 4 runs (149 to 164 atoms): 403 to 863 s each on 16 vCPUs (AMD EPYC, Intel Xeon).", "r²SCAN relaxation in our DFT code (164 atoms): 1,524 s on 60 vCPUs (Intel Xeon).", "r²SCAN single point in our DFT code (164 atoms): 349 s on 60 vCPUs (AMD EPYC).", "r²SCAN relaxation in our DFT code (149 atoms): 739 s on 16 vCPUs (AMD EPYC).", "r²SCAN single point in our DFT code (149 atoms): 227 s on 60 vCPUs (Intel Xeon).", "structure search with the learned potential PET-MAD (154 atoms): 541 s on 16 vCPUs (Intel Xeon).", "r²SCAN relaxation of a contact's cell in our DFT code (154 atoms): 141 s on 32 vCPUs (AMD EPYC).", "r²SCAN single point of a contact's cell in our DFT code (154 atoms): 112 s on 60 vCPUs (AMD EPYC).", "r²SCAN single point of the bulk semiconductor in our DFT code (4 atoms): 7 s on 16 vCPUs (Intel Xeon).", "r²SCAN single points of the bulk references in our DFT code, 5 runs (1 to 4 atoms): 4 to 9 s each on 8 vCPUs (AMD EPYC, Intel Xeon)."]}